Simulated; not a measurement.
{"formula": "NaTlBaO3", "space_group": "C2/c", "property": "effective masses", "method": {"name": "r²SCAN without spin–orbit coupling or phonons, as the bare bands' conductivity masses, averaged over each edge's carriers at 300 K", "program": "The DFT code and BoltzTraP2 26.3.1", "known_error": "In our tests against HSE06 with spin–orbit coupling, r²SCAN's mean masses were 8% off for the electrons of 12 semiconductors and 13% off for the holes of nine, which were mostly too light."}, "notes": ["A carrier's mass is the harmonic mean over directions.", "The distance to the next band is the least at one k-point, among the states within 0.1 eV of the edge.", "Coordinates of k are in the reciprocal axes of the conventional cell.", "The remaining notes are on the crystal's structure and ground state.", "The gap in r²SCAN is typically 20 to 30% too narrow, by our tests."], "values": {"electron_mass_mₑ": 0.4, "electron_masses_by_direction_mₑ": {"along b": 0.36, "at 17° from c": 0.4, "at 17° from the normal to the bc plane": 0.45}, "electron_density_of_states_mass_mₑ": 0.39, "effective_density_of_conduction_states_at_300_K_per_cm3": 6.1e+18, "conduction_bottom_at": "Γ", "distance_to_the_next_conduction_band_eV": 2.18, "hole_mass_mₑ": 2.9, "hole_masses_by_direction_mₑ": {"at 17° from c": 1.4, "along b": 4.0, "at 17° from the normal to the bc plane": 14}, "hole_density_of_states_mass_mₑ": 5.9, "effective_density_of_valence_states_at_300_K_per_cm3": 3.6e+20, "valence_top_at": "near k = (0.16, 0, 0.02)", "distance_to_the_next_valence_band_eV": 0.14}, "structure": {"cell": {"a": 5.832, "b": 11.753, "c": 5.885, "beta": 104.46}, "sites": [["Na", "4e", 0, 0.0616, 0.25], ["Tl", "4e", 0, 0.4391, 0.25], ["Ba", "4e", 0, 0.7536, 0.25], ["O", "4e", 0, 0.2566, 0.25], ["O", "8f", 0.2345, 0.4373, 0.99]], "relaxed_in": "r²SCAN", "starting_structure": "a calculated one from the Alexandria database"}, "ground_state": {"method": "r²SCAN", "program": "dft", "energy_above_hull_meV_per_atom": 0, "magnetic_order": "none"}, "notes_on_the_results": {"notes": ["The valence band comes within 0.02 eV of its top at Γ too."]}, "run_times": {"this_property": ["r²SCAN single point with band energies, 5 runs (12 atoms, 48 k-points): from 7 s (bands at 320 k-points) to 18 s (bands at 289 k-points) on 16 vCPUs, summing to 56 s.", "r²SCAN single point with band energies (12 atoms, 48 k-points, bands at 1 k-point): 9 s on 4 vCPUs (AMD EPYC).", "BoltzTraP2, band interpolation and Boltzmann transport (12 atoms, 6 bands, 611 irreducible k-points): 8 s on 4 vCPUs (Intel Xeon).", "Together these used 16 vCPU-minutes."]}}